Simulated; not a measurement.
{"formula": "Y4AsP2S", "space_group": "P2/m", "property": "orbital make-up of the electronic states", "method": {"name": "r²SCAN, with Löwdin's projections of the states", "program": "our DFT code", "known_error": "In our tests on 61 crystals, our DFT code and VASP agreed within 0.05 eV on a centre and 1 point on a share nine times in ten, but another choice of orbitals often changes a share by 10 to 60% of itself, and typically moves a centre by 0.1 eV, or by 0.3 for an early metal's d and 0.7 for a metal's p."}, "notes": ["Our DFT code projects the states on free atoms' orbitals, made orthogonal by Löwdin's method, and our own script averages over energy, so counts and shares are approximate.", "A shell's centre is the mean energy of the middle 80% of its filled states, over all its element's atoms, and its marks are the means around their 10% and 90% points. Its count includes its share of the bonds, so a formally empty shell has one too.", "Energies are from the Fermi level, and states are counted down to −17 eV. A shell may have gaps between its marks, so its centre is a mean and needn't be a level. Weight in a distant band can pull a mark far out, and the centre too.", "Densities of states are of both spins, and are converged to about 5%, except beside narrow peaks and in dips. Those at the Fermi level are averaged over about 0.1 eV, so beside a steep edge they take in its tail.", "The rest of the states lies in shells that aren't named, such as most elements' outer s, or in no orbital, as between the atoms. Most metals' empty p shells aren't projected on, so their neighbours' counts and shares take in part of that weight.", "The d shell of Y is wide enough to take in part of the neighbours' states, so its weight in the filled states and at the Fermi level can be too high."], "structure": {"cell": {"a": 6.948, "b": 4.02, "c": 6.964, "beta": 109.42}, "sites": [["Y", "2m", 0.2465, 0, 0.7419], ["Y", "2n", 0.2519, 0.5, 0.2568], ["As", "1a", 0, 0, 0], ["P", "1f", 0, 0.5, 0.5], ["P", "1g", 0.5, 0, 0.5], ["S", "1e", 0.5, 0.5, 0]], "relaxed_in": "r²SCAN", "starting_structure": "a calculated one from the Alexandria database"}, "values": {"filled_shells": {"Y 4d": {"electrons_per_atom": 2.0, "centre_eV": null, "lower_mark_eV": null, "upper_mark_eV": -1.2}, "As 4s": {"electrons_per_atom": 1.5, "centre_eV": -11.11, "lower_mark_eV": -11.5, "upper_mark_eV": -10.3}, "As 4p": {"electrons_per_atom": 4.0, "centre_eV": -2.94, "lower_mark_eV": -4.4, "upper_mark_eV": -1.9}, "P 3p": {"electrons_per_atom": 4.0, "centre_eV": -3.15, "lower_mark_eV": -4.4, "upper_mark_eV": -2.2}, "S 3p": {"electrons_per_atom": 4.7, "centre_eV": -4.89, "lower_mark_eV": -5.5, "upper_mark_eV": -3.4}}, "states_at_the_fermi_level_per_eV_per_atom": 0.2, "mean_states_per_eV_per_atom_in_ranges_from_the_fermi_level": {"−1.5 to 0 eV": 0.1, "−0.3 to 0 eV": 0.18, "0 to 0.3 eV": 0.26, "0 to 1.5 eV": 0.38}, "shares_at_the_fermi_level_percent": {"Y 4d": 80, "P 3p": 7, "As 4p": 5, "S 3p": 3, "the rest": 5}, "states_at_the_fermi_level_per_eV_per_atom_of_its_element": {"Y 4d": 0.32, "As 4s": 0.001, "As 4p": 0.072, "P 3p": 0.059, "S 3p": 0.046}}, "ground_state": {"method": "r²SCAN", "program": "our DFT code", "energy_above_hull_meV_per_atom": 6, "magnetic_order": "none"}, "notes_on_the_results": {"notes": ["Part of Y 4d lies far down, among the s bands, which pull its lower mark down to −9.6 eV, and can pull its centre too, which comes out at −3.77 eV, so neither is given as a value.", "Within 1.5 eV of the Fermi level the density of states, per eV and atom and averaged over about 0.1 eV, is highest (0.56) at the upper end of that range. Within 1.5 eV of the Fermi level it is lowest (0.030) at −1.10 eV."]}, "run_times": {"this_property": ["Our DFT code, r²SCAN single point with density of states (8 atoms, 324 k-points, 1,600-point k-mesh for the density of states): 24 s on 16 vCPUs (AMD EPYC)."]}}